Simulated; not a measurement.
{"formula": "Hf2SnP", "space_group": "R3m", "property": "relaxed structure and formation energy", "method": {"name": "r²SCAN", "program": "dft", "known_error": "On compounds other than oxides and halides in our tests, it missed measured formation enthalpies by 0.06 eV per atom and volumes by 1.6% on average. Its competing phases and elements may have used any of our builds. Put on one zero, their energies agreed within 0.13 meV per atom in nine of ten, but about one magnetic run in fifty ended in another state."}, "notes": ["A learned potential took the relaxation's first steps, and DFT finished it. No distortion of lower symmetry was looked for, except any that an order of spins or orbitals brings, so the crystal may be unstable against one.", "The values with spin–orbit coupling rest on a further run, with no atom moved. All the others leave it out.", "The hull is built from a list of measured and predicted phases of these elements, in the same method. Most of those were relaxed by a learned potential and then loosely by DFT, which in a few left the potential's cell as it was.", "In our tests the cohesive energies of 22 transition metals missed by 0.4 eV per atom on average, and a compound carries its elements' errors in proportion.", "The states at the Fermi level are averaged over about 0.1 eV.", "A label such as Hf1 counts that element's sites, in the structure's order.", "Our list of phases has no other structure of this formula, so none was compared.", "r²SCAN puts grey tin, the reference for Sn, about 0.1 eV per atom too far below white tin, the metal (against the real difference in Mehl et al., arXiv:2010.07168). So a metal's formation energy can be about 0.1 eV too high for each Sn atom, as our fit to measured intermetallics also finds, with a wide scatter. That changes its energy above the hull only where elemental Sn is a competing phase."], "values": {"formation_energy_eV_per_atom": -0.863, "energy_above_hull_meV_per_atom": 84, "cohesive_energy_eV_per_atom": 5.71, "band_gap_eV": 0.0, "states_at_fermi_level_per_eV_per_atom": 0.36, "unenhanced_sommerfeld_coefficient_mJ_per_K2_per_mol_of_atoms": 0.85, "density_g_per_cm3": 10.3, "volume_Å3_per_atom": 20.42, "magnetic_order": "none", "formation_energy_with_spin_orbit_eV_per_atom": -0.866, "band_gap_with_spin_orbit_eV": 0.0, "states_at_fermi_level_with_spin_orbit_per_eV_per_atom": 0.32, "dimensions_of_bonding": 3, "is_polar": true, "nearest_neighbours_Å": {"Hf–P": 2.53, "Hf–Sn": 3.01}, "neighbours": {"Hf1": "3 P at 2.53 Å, 3 Sn at 3.01 Å and 9 Hf (6 at 3.57 and 3 at 3.59 Å)", "Hf2": "3 P at 2.54 Å, 3 Sn at 3.06 Å and 9 Hf (6 at 3.57 and 3 at 3.59 Å)", "Sn": "6 Hf (3 at 3.01 and 3 at 3.06 Å) and 6 Sn at 3.57 Å", "P": "6 Hf (3 at 2.53 and 3 at 2.54 Å) [PHf₆ octahedron]"}, "lowest_mixture_of_other_formulas": [{"formula": "Hf5Sn3P", "space_group": "P6_3/mcm", "share_of_atoms": 0.562, "formation_energy_eV_per_atom": -0.726, "structure_is_by_analogy": true}, {"formula": "HfP", "space_group": "P6_3/mmc", "share_of_atoms": 0.375, "formation_energy_eV_per_atom": -1.437, "structure_is_from": "the Materials Project"}, {"formula": "Sn", "share_of_atoms": 0.062}], "energy_above_that_mixture_meV_per_atom": 84}, "structure": {"cell": {"a": 3.573, "c": 22.163}, "sites": [["Hf", "3a", 0, 0, 0], ["Hf", "3a", 0, 0, 0.2008], ["Sn", "3a", 0, 0, 0.4324], ["P", "3a", 0, 0, 0.6009]], "relaxed_in": "r²SCAN", "before_relaxation": {"source": "a calculated one from the Alexandria database", "space_group": "R3m", "cell": {"a": 3.569, "c": 22.405}, "sites": [["Hf", "3a", 0, 0, 0], ["Hf", "3a", 0, 0, 0.2009], ["Sn", "3a", 0, 0, 0.4326], ["P", "3a", 0, 0, 0.6007]]}}, "notes_on_the_results": {"notes": ["Through its 3 P, each Hf shares edges with 3 Hf, and corners with 9 Hf (Hf–P–Hf 89 to 180°). That count leaves out Sn.", "The formation energy is relative to hcp Hf, grey Sn and black P (measured enthalpies usually start from red P or else from white P, which lies higher).", "No lower state came from starting with parallel spins."]}, "run_times": {"relaxation_and_ground_state": ["The learned potential PET-MAD, first guess at the structure, which DFT may not use (4 atoms): 8 s on 4 vCPUs (AMD EPYC).", "r²SCAN single point, 4 runs (4 atoms): from 7 s (128 k-points, spin-polarised) to 11 s (400 k-points, spin-polarised, light settings) on 4 vCPUs (AMD EPYC), summing to 35 s.", "r²SCAN relaxation (4 atoms, 512 k-points, 4 steps): 12 s on 4 vCPUs (AMD EPYC).", "r²SCAN relaxation (4 atoms, 2,700 k-points, 5 steps): 11 s on 16 vCPUs (AMD EPYC).", "r²SCAN single point with band energies (4 atoms, 578 k-points, bands at 267 k-points): 20 s on 4 vCPUs (AMD EPYC).", "r²SCAN single point with density of states (4 atoms, 2,048 k-points): 26 s on 4 vCPUs (AMD EPYC).", "r²SCAN+SOC single point with density of states (4 atoms, 2,048 k-points): 21 s on 16 vCPUs (AMD EPYC).", "Together these used 15 vCPU-minutes."]}}